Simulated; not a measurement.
{"formula": "Y2Rh3Ir2B4", "space_group": "Fmmm", "property": "orbital make-up of the electronic states", "method": {"name": "r²SCAN, with Löwdin's projections of the states", "program": "our DFT code", "known_error": "In our tests on 61 crystals, our DFT code and VASP agreed within 0.05 eV on a centre and 1 point on a share nine times in ten, but another choice of orbitals often changes a share by 10 to 60% of itself, and typically moves a centre by 0.1 eV, or by 0.3 for an early metal's d and 0.7 for a metal's p."}, "notes": ["Our DFT code projects the states on free atoms' orbitals, made orthogonal by Löwdin's method, and our own script averages over energy, so counts and shares are approximate.", "A shell's centre is the mean energy of the middle 80% of its filled states, over all its element's atoms, and its marks are the means around their 10% and 90% points. Its count includes its share of the bonds, so a formally empty shell has one too.", "Energies are from the Fermi level, and states are counted down to −12 eV, or −17 for Y 4d and B 2p. A shell may have gaps between its marks, so its centre is a mean and needn't be a level. Weight in a distant band can pull a mark far out, and the centre too.", "Densities of states are of both spins, and are converged to about 5%, except beside narrow peaks and in dips. Those at the Fermi level are averaged over about 0.1 eV, so beside a steep edge they take in its tail.", "The rest of the states lies in shells that aren't named, such as most elements' outer s, or in no orbital, as between the atoms. Most metals' empty p shells aren't projected on, so their neighbours' counts and shares take in part of that weight.", "The d shell of Y is wide enough to take in part of the neighbours' states, so its weight in the filled states and at the Fermi level can be too high.", "These states are calculated without spin–orbit coupling, which would split Ir 5d."], "values": {"filled_shells": {"Y 4d": {"electrons_per_atom": 1.9, "centre_eV": -3.3, "lower_mark_eV": -7.6, "upper_mark_eV": -0.6}, "Rh 4d": {"electrons_per_atom": 8.1, "centre_eV": -4.13, "lower_mark_eV": -6.9, "upper_mark_eV": -2.0}, "Ir 5d": {"electrons_per_atom": 7.8, "centre_eV": -3.93, "lower_mark_eV": -7.2, "upper_mark_eV": -1.6}, "B 2p": {"electrons_per_atom": 2.5, "centre_eV": -4.7, "lower_mark_eV": -7.2, "upper_mark_eV": -1.4}}, "states_at_the_fermi_level_per_eV_per_atom": 0.29, "mean_states_per_eV_per_atom_in_ranges_from_the_fermi_level": {"−1.5 to 0 eV": 0.29, "−0.3 to 0 eV": 0.2, "0 to 0.3 eV": 0.35, "0 to 1.5 eV": 0.52}, "shares_at_the_fermi_level_percent": {"Y 4d": 37, "Rh 4d": 24, "B 2p": 18, "Ir 5d": 11, "the rest": 10}, "states_at_the_fermi_level_per_eV_per_atom_of_its_element": {"Y 4d": 0.6, "Rh 4d": 0.26, "Ir 5d": 0.17, "B 2p": 0.14}}, "structure": {"cell": {"a": 5.47, "b": 9.665, "c": 11.304}, "sites": [["Y", "8i", 0, 0, 0.3586], ["Rh", "4a", 0, 0, 0], ["Rh", "8f", 0.25, 0.25, 0.25], ["Ir", "8e", 0.25, 0.25, 0], ["B", "16m", 0, 0.1575, 0.1321]], "relaxed_in": "r²SCAN", "starting_structure": "a calculated one from the Open Quantum Materials Database"}, "ground_state": {"method": "r²SCAN", "program": "our DFT code", "energy_above_hull_meV_per_atom": 42, "magnetic_order": "none"}, "repeats": [{"of": "the analysis of the shells", "report": ["Our own script projected VASP's r²SCAN states of our DFT code's structure on free atoms' orbitals, made orthogonal by Löwdin's method, so counts and shares are approximate.", "Filled states per atom, of the shells that this analysis covers, with their centre, and in brackets their mean energies around the 10% and the 90% mark: Y 4d, 1.9 electrons at −3.31 eV (−7.67 to −0.62); Rh 4d, 8.1 electrons at −4.12 eV (−6.93 to −1.97); Ir 5d, 7.8 electrons at −3.93 eV (−7.20 to −1.61); B 2p, 2.5 electrons at −4.72 eV (−7.26 to −1.42).", "Energies are from the Fermi level, and states are counted down to −12 eV, or −17 for Y 4d and B 2p. A shell may have gaps between its marks, and a little weight in a distant band can pull either one far out. The d shell of Y is wide enough to take in part of its neighbours' states, so its count can be too high."]}, {"of": "the analysis of the Fermi level", "report": ["Our own script projected VASP's r²SCAN states of our DFT code's structure on free atoms' orbitals, made orthogonal by Löwdin's method, so counts and shares are approximate.", "States at the Fermi level, per eV and per atom of each element: Y 4d 0.600, Rh 4d 0.262, Ir 5d 0.174 and B 2p 0.142. So the states there are 37% Y 4d, 24% Rh 4d, 11% Ir 5d, 17% B 2p and 11% in other orbitals. The d shell of Y is wide enough to take in part of its neighbours' states, so its share can be too high.", "All the states, of both spins, per eV and atom: 0.296 at the Fermi level. Below it they average 0.202 over 0.3 eV and 0.286 over 1.5 eV, and above it 0.354 and 0.520.", "Within 1.5 eV of the Fermi level, and averaged over about 0.1 eV, that density is highest (0.77) at +0.70 eV. It is lowest (0.12) at −0.50 eV."]}], "notes_on_the_results": {"notes": ["Within 1.5 eV of the Fermi level the density of states, per eV and atom and averaged over about 0.1 eV, is highest (0.76) at +0.70 eV. Within 1.5 eV of the Fermi level it is lowest (0.12) at −0.50 eV."]}, "run_times": {"this_property": ["Our DFT code, r²SCAN single point with density of states (11 atoms, 8×8×8 k-mesh, 15×15×15 k-mesh for the density of states): 47 s on 16 vCPUs (Intel Xeon)."]}}